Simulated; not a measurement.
{"material": "amorphous Si₈₀Al₁₂Ca₈ oxide", "nominal_atomic_percent": {"Al": 4.2, "Ca": 2.8, "O": 65.03, "Si": 27.97}, "how_its_cells_were_made": "The learned potential PET-MAD-S 1.6 cooled 6 melts of about 99 atoms (starting temperature 4100 to 4500 K) at 90 to 98 K/ps, with its pressure corrected to DFT's, to 45% of their starting temperature, and then to 300 K in a few ps. VASP, in r²SCAN+rVV10 without spin, then relaxed each glass's atoms and volume at 0 K. Springs kept the hot anions from pairing. So fast a quench leaves more disorder than a real glass has, and the composition may really crystallise or unmix.", "cells": 6, "density": {"method": "The volume that VASP's r²SCAN+rVV10 gave after the learned potential's quench.", "known_error": "It was 4% from the measured density (root mean square) in 45 oxide glasses and dense films.", "g_per_cm3": 2.35}, "thermal_conductivity": {"method": "Calculated by the harmonic theory of Allen and Feldman, in r²SCAN+rVV10 without spin, by our plane-wave PAW DFT code. That relaxed each cell's atoms again at its volume, to 0.003 eV/Å, and found its force constants by perturbation theory, at 500 eV and Γ. They were interpolated to 4×4×4 wavevectors, with the long-ranged forces of the Born charges. A mode's diffusivity sums its couplings to the others by the heat flux, and we gave that sum's delta function a Gaussian's standard deviation of 1.4 to 1.5 meV, which is four spacings of the lower half of the modes. The modes have Bose–Einstein statistics, and the structure is frozen at every temperature. Anharmonicity, the long free paths of sound waves, any electrons' heat and a film's interfaces are left out.", "known_error": "It usually reads low, and it failed its check on films. For about 55 bulk oxide glasses at room temperature, it gave a median 0.8 of the measured value, and 0.65 to 1.1 for eight in ten. About a quarter of those were measured as diffusivities, which we multiplied by our own heat capacities. For 19 oxide and nitride films the median was 0.8 too, but that range was 0.5 to 1.6, and it predicted the changes between one laboratory's films no better than assuming none. In–Zn and In–Ga–Zn oxides read 0.45 to 0.75, and no oxide of Hf or Zr could be checked. Other temperatures are nearly unchecked, and the cold values can be much lower still, as Si₃N₄'s was at 100 K.", "numerical_tests": "In tests on three to fourteen oxide cells each, other k-points, a higher cutoff or HSE06 moved the value at 300 K by under 2%. Twice the atoms moved Al₂O₃'s by 2%, and SiO₂'s by −1 ± 8%. VASP's force constants, with our own sum, agreed within 3% in two cells.", "at_300_k_w_per_m_k": 0.937, "its_standard_error_over_the_cells": 0.02, "by_cell_at_300_k_w_per_m_k": {"1": 0.945, "2": 0.981, "3": 0.954, "4": 0.837, "5": 0.944, "6": 0.961}, "thermal_diffusivity_at_300_k_mm2_per_s": 0.54, "by_temperature_w_per_m_k": {"100 K": 0.469, "150 K": 0.651, "200 K": 0.778, "250 K": 0.869, "300 K": 0.937, "400 K": 1.03, "500 K": 1.09, "600 K": 1.13}}, "minimum_thermal_conductivity": {"method": "Cahill and Pohl's formula, for comparison, with the speeds of sound from Voigt's averages of VASP's r²SCAN+rVV10 elastic constants. For those a learned potential proposed how the ions follow a strain.", "known_error": "For about 75 oxides and nitrides, the value at 300 K was a median 1.0 times the measured one, and 0.7 to 1.6 for eight in ten. Such cells' Young's moduli average about a fifth under the measured ones, so the speeds are probably a tenth low.", "longitudinal_and_transverse_speeds_km_per_s": [5.91, 3.47], "at_300_k_w_per_m_k": 1.0, "at_high_temperature_w_per_m_k": 1.2}, "thermodynamics": {"method": "Our harmonic sums over the same r²SCAN+rVV10 modes of our DFT code, at constant volume.", "known_error": "They weren't checked against measurements. They leave out anharmonicity, expansion, the glass transition and the configurational entropy.", "heat_capacity_j_per_g_k": {"100 K": 0.267, "150 K": 0.418, "200 K": 0.544, "250 K": 0.65, "300 K": 0.738, "400 K": 0.871, "500 K": 0.962, "600 K": 1.02}, "vibrational_entropy_at_300_k_j_per_k_and_mole_of_atoms": 14.6, "zero_point_energy_mev_per_atom": 101.0}, "vibrations": {"method": "Our sums over the same harmonic r²SCAN+rVV10 modes and Allen–Feldman diffusivities of our DFT code, with the cells pooled. A participation ratio is 1 where all atoms share a mode's energy equally.", "known_error": "They weren't checked against measurements. In four cells of various glasses, VASP's wavenumbers agreed within about 5 cm⁻¹ (root mean square). So small a cell describes the lowest band poorly, and overstates a localised mode's participation ratio.", "columns": ["per cent of the modes", "their mean diffusivity in mm²/s", "per cent of the conductivity at 300 K", "their mean participation ratio at Γ", "per cent of the infrared intensity at Γ, by the Born charges of every cell"], "by_wavenumber_per_cm": {"0 to 100": [6.3, 0.966, 18.3, 0.45, 0.2], "100 to 200": [12.0, 0.78, 27.4, 0.46, 0.8], "200 to 300": [12.6, 0.607, 20.7, 0.47, 1.5], "300 to 400": [13.1, 0.472, 14.9, 0.49, 4.3], "400 to 500": [11.9, 0.338, 8.5, 0.45, 11.5], "500 to 600": [5.4, 0.291, 2.8, 0.37, 3.0], "600 to 700": [5.4, 0.329, 2.6, 0.33, 3.4], "700 to 800": [7.1, 0.273, 2.2, 0.3, 5.2], "800 to 900": [5.3, 0.139, 0.7, 0.2, 6.5], "900 to 1000": [3.9, 0.077, 0.2, 0.09, 14.0], "1000 to 1100": [8.2, 0.19, 0.8, 0.18, 31.8], "1100 to 1200": [6.7, 0.282, 0.7, 0.2, 15.1], "1200 to 1300": [2.0, 0.237, 0.1, 0.11, 2.7]}}, "dielectric_response": {"method": "Perturbation theory in r²SCAN+rVV10 by our DFT code, on a shifted 2×2×2 mesh, with the ions' part from the harmonic modes at Γ. One soft mode can dominate that part in a cell, so these are medians over every cell.", "known_error": "These weren't themselves checked against measurements. In 356 oxide cells both constants were a median 2% above those of a method in VASP, whose static constant erred by about 25% against measured oxides. That one was 1.6 to 1.8 times too high for five of nine films with much La or Zr, and only 0.4 to 0.6 of the four highest measured constants, those of Nb₂O₅, SrTa₂O₆, LaLuO₃ and a bismuth borate.", "electronic_dielectric_constant": 2.25, "static_dielectric_constant": 4.69, "mean_born_charges_e": {"Al": 2.62, "Ca": 2.32, "O": -1.64, "Si": 3.19}}, "run_times": ["r²SCAN+rVV10 relaxation, perturbation theory with a field and Allen–Feldman sums in our DFT code, 6 runs (97 to 100 atoms): 355 to 466 s each on 16 vCPUs (AMD EPYC)."]}